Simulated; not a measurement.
{"formula": "MgSO4", "space_group": "Pnma", "property": "orbital make-up of the electronic states", "method": {"name": "r²SCAN, with Löwdin's projections of the states", "program": "our DFT code", "known_error": "In our tests on 61 crystals, our DFT code and VASP agreed within 0.05 eV on a centre and 1 point on a share nine times in ten, but another choice of orbitals often changes a share by 10 to 60% of itself, and typically moves a centre by 0.1 eV, or by 0.3 for an early metal's d and 0.7 for a metal's p."}, "notes": ["Our DFT code projects the states on free atoms' orbitals, made orthogonal by Löwdin's method, and our own script averages over energy, so counts and shares are approximate.", "A shell's centre is the mean energy of the middle 80% of its filled states, over all its element's atoms, and its marks are the means around their 10% and 90% points. Its count includes its share of the bonds, so a formally empty shell has one too.", "What a shell has below the lowest energy that is counted, as in the 2s bands of N, O and F, is left out, so its count can be short.", "Energies are from the valence-band top, and states are counted down to −12 eV. A shell may have gaps between its marks, so its centre is a mean and needn't be a level. Weight in a distant band can pull a mark far out, and the centre too.", "The shares of the highest filled and the lowest empty state are means over any states that are degenerate with them. Those within 0.3 eV can differ, since a flatter band nearby can outweigh that state.", "The remaining notes are on the crystal's structure and ground state.", "A crystal with this formula and space group has been made, but this one began from another, predicted structure, and needn't have the same arrangement of atoms.", "The gap in r²SCAN is typically 20 to 30% too narrow, by our tests."], "caution": "Some of these results are doubtful; see the notes after them.", "structure": {"cell": {"a": 9.795, "b": 5.896, "c": 4.84}, "sites": [["Mg", "4c", 0.2207, 0.25, 0.0626], ["S", "4c", 0.4048, 0.25, 0.6209], ["O", "4c", 0.0511, 0.25, 0.8241], ["O", "4c", 0.3796, 0.25, 0.3237], ["O", "8d", 0.1632, 0.5515, 0.2575]], "relaxed_in": "r²SCAN", "starting_structure": "a calculated one from the Alexandria database"}, "values": {"filled_shells": {"S 3p": {"electrons_per_atom": 1.2, "centre_eV": -6.13, "lower_mark_eV": -6.6, "upper_mark_eV": -3.8}, "O 2p": {"electrons_per_atom": 5.0, "centre_eV": -2.84, "lower_mark_eV": -6.7, "upper_mark_eV": -0.4}}, "shares_within_0.3_eV_of_the_valence_band_top_percent": {"O 2p": 99, "the rest": 1}, "shares_within_0.3_eV_of_the_conduction_band_bottom_percent": {"O 2p": 6, "the rest": 94}, "shares_of_the_highest_filled_state_percent": {"O 2p": 99, "the rest": 1}, "shares_of_the_lowest_empty_state_percent": {"O 2p": 4, "the rest": 96}}, "ground_state": {"method": "r²SCAN", "program": "our DFT code", "energy_above_hull_meV_per_atom": 10, "magnetic_order": "none"}, "notes_on_the_results": {"notes": ["The rest of the states lies in shells that aren't named, such as most elements' outer s, or in no orbital, as between the atoms. At the conduction-band bottom it is so large that the named shells are a poor description. Most metals' empty p shells aren't projected on, so their neighbours' counts and shares take in part of that weight.", "The remaining notes are on the crystal's structure and ground state.", "The crystal lies 10 meV per atom above another structure of this formula, a measured one (COD 2300128) in space group Cmcm."]}, "run_times": {"this_property": ["Our DFT code, r²SCAN single point with density of states (24 atoms, 75 k-points, 720-point k-mesh for the density of states): 23 s on 16 vCPUs (AMD EPYC)."]}}